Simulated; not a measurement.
{"formula": "Fe2(OH)3Cl", "space_group": "C2/m", "property": "a calculation that gave no result", "of": {"calculation": "magnetocrystalline anisotropy", "settings": {"functional": "r2SCAN", "self-consistent": false}}, "method": {"name": "magnetocrystalline anisotropy, for the crystal as relaxed in r²SCAN+U (U = 2.5 eV on Fe)", "program": "dft"}, "notes": ["The remaining notes are on the crystal's structure and ground state.", "In our tests on oxides, the gap in r²SCAN with a U missed measured ones by 0.5 eV on average, and was about as often too wide as too narrow.", "r²SCAN+U can choose the wrong magnetic order, or give one to a crystal that really has none.", "With a U, an order of the d orbitals can distort a crystal far more than it really does."], "structure": {"cell": {"a": 10.452, "b": 7.084, "c": 6.349, "beta": 119.04}, "sites": [["Fe", "2a", 0, 0, 0], ["Fe", "2c", 0, 0, 0.5], ["Fe", "4e", 0.25, 0.25, 0], ["O", "4i", 0.2275, 0, 0.1694], ["O", "8j", 0.0328, 0.1988, 0.7652], ["H", "4i", 0.2683, 0, 0.3423], ["H", "8j", 0.0342, 0.3035, 0.2747], ["Cl", "4i", 0.2888, 0, 0.7265]], "relaxed_in": "r²SCAN+U (U = 2.5 eV on Fe)", "starting_structure": "a calculated one from the Materials Cloud three-dimensional crystals database, as copied in the data set Massive Atomic Diversity"}, "ground_state": {"method": "r²SCAN+U", "program": "dft", "energy_above_hull_meV_per_atom": 0, "magnetic_order": "ferrimagnetic"}, "notes_on_the_results": {"notes": ["The anisotropy is not settled, since the spins' response to spin–orbit coupling comes out unstable. An unstable response may be the method's fault, or the calculated collinear order may be no minimum.", "The remaining notes are on the crystal's structure and ground state.", "The crystal's relaxation began in space group R-3m with 18 atoms in the primitive cell, and didn't keep that symmetry.", "Its opposed Fe moments are equal, as in an antiferromagnet, and it counts as ferrimagnetic only because no symmetry relates their sites."]}, "run_times": {"this_calculation": ["r²SCAN single point with force-theorem magnetic anisotropy, stopped by an error, 3 runs (18 atoms, 48 k-points, spin-polarised): 31 to 60 s each on 16 vCPUs (AMD EPYC), summing to 2.0 min."]}}